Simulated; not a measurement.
{"formula": "LaMn3Rh4O12", "space_group": "Im-3", "property": "relaxed structure and formation energy", "method": {"name": "r²SCAN+U (U = 1.7 eV on Mn)", "program": "dft", "known_error": "On oxides and halides with a U in our tests, it missed measured formation enthalpies by 0.03 eV per atom and volumes by 1% on average. Its competing phases and elements may have used any of our builds. Put on one zero, their energies agreed within 0.13 meV per atom in nine of ten, but about one magnetic run in fifty ended in another state."}, "notes": ["The hull is built from a list of measured and predicted phases of these elements, in the same method. Most of those were relaxed by a learned potential and then loosely by DFT, which in a few left the potential's cell as it was.", "The energies of the metals with a U, and of O₂, F₂ and Cl₂, each have a shift that is fitted to measured formation enthalpies.", "The formation energy is relative to double hcp La, Mn's fitted energy, fcc Rh and O₂'s fitted energy.", "Our list of phases has no other structure of this formula, so none was compared.", "Its gap is called direct or indirect in the zone of the magnetic cell, which is twice as large as the crystal's primitive cell and folds its bands.", "In our tests on oxides, the gap in r²SCAN with a U missed measured ones by 0.5 eV on average, and was about as often too wide as too narrow.", "r²SCAN+U can choose the wrong magnetic order, or give one to a crystal that really has none."], "caution": "Some of these results are doubtful; see the notes after them.", "structure": {"cell": {"a": 7.531}, "sites": [["La", "2a", 0, 0, 0], ["Mn", "6b", 0, 0.5, 0.5], ["Rh", "8c", 0.25, 0.25, 0.25], ["O", "24g", 0, 0.1722, 0.3127]], "relaxed_in": "r²SCAN+U (U = 1.7 eV on Mn)", "before_relaxation": {"source": "a calculated one from the Open Quantum Materials Database", "space_group": "Im-3", "cell": {"a": 7.546}, "sites": [["La", "2a", 0, 0, 0], ["Mn", "6b", 0, 0.5, 0.5], ["Rh", "8c", 0.25, 0.25, 0.25], ["O", "24g", 0, 0.1722, 0.3108]]}}, "values": {"formation_energy_eV_per_atom": -1.775, "energy_above_hull_meV_per_atom": 0, "band_gap_eV": 0.83, "gap_is_direct": true, "least_direct_gap_eV": 0.83, "density_g_per_cm3": 7.05, "volume_Å3_per_atom": 10.68, "magnetic_order": "antiferromagnetic", "kind_of_order_is_decided_in_this_method": true, "net_moment_μB_per_formula_unit": 0.0, "dimensions_of_bonding": 3, "is_polar": false, "nearest_neighbours_Å": {"Mn–O": 1.92, "Rh–O": 2.03, "La–O": 2.69}, "neighbours": {"La": "12 O at 2.69 Å [LaO₁₂ icosahedron]", "Mn": "4 O at 1.92 Å [MnO₄ square, angles 85 to 95°]", "Rh": "6 O at 2.03 Å [RhO₆ octahedron]", "O": "1 Mn at 1.92 Å, 2 Rh at 2.03 Å and 1 La at 2.69 Å"}, "shortest_distances_of_other_pairs_Å": {"La–Rh": 3.26, "Mn–Rh": 3.26, "La–Mn": 3.77, "Mn–Mn": 3.77, "Rh–Rh": 3.77}, "lowest_mixture_of_other_formulas": [{"formula": "LaMn2O5", "space_group": "Pbam", "share_of_atoms": 0.4, "formation_energy_eV_per_atom": -2.631, "structure_is_from": "the Materials Project"}, {"formula": "MnRh2O4", "space_group": "Fd-3m", "share_of_atoms": 0.35, "formation_energy_eV_per_atom": -1.326, "structure_is_from": "the Materials Project"}, {"formula": "Rh2O3", "space_group": "Pbcn", "share_of_atoms": 0.25, "formation_energy_eV_per_atom": -0.983, "structure_is_from": "the Materials Project"}], "energy_above_that_mixture_meV_per_atom": -13}, "notes_on_the_results": {"notes": ["A learned potential took the relaxation's first steps, and DFT finished it. Its relaxation looked for no distortion of lower symmetry, except any that an order of spins or orbitals brings. A separate calculation of its harmonic phonons, in the same method, gave an imaginary mode. That may mean that the crystal would distort at 0 K, but in a metal or a magnet it can also be only an error of that calculation. These values are for the structure as given.", "Through its 12 O, La shares faces with 8 Rh, and edges with 6 Mn. Through its 4 O, Mn shares edges with 2 La, and corners with 8 Rh. Through its 6 O, Rh shares faces with 2 La, and corners with 6 Mn and 6 Rh (Rh–O–Rh 136°).", "The relaxed crystal is itself among the listed phases, one from our own calculations.", "Occupations of the d shells' natural orbitals, out of 1 for each spin, with U = 1.7 eV on Mn: Mn, majority 0.99 × 3, 0.97, 0.53 and minority 0.27, 0.12, 0.08, 0.05, 0.04.", "The electrons with a U may settle in several states, and this is the lowest that a search found in this cell."]}, "run_times": {"relaxation_and_ground_state": ["r²SCAN+U single point, 7 runs (spin-polarised): from 10 s (20 atoms, 4×4×4 k-mesh) to 20 s (40 atoms, 3×3×3 k-mesh, light settings) on 4 vCPUs (AMD EPYC), summing to 1.8 min.", "r²SCAN+U single point, 5 runs (spin-polarised): from 9 s (20 atoms, 5×5×5 k-mesh, light settings) to 16 s (20 atoms, 6×6×6 k-mesh) on 16 vCPUs (AMD EPYC), summing to 69 s.", "r²SCAN+U search for the lowest filling of the orbitals, 2 runs (spin-polarised, light settings): 19 s (40 atoms, 2×2×2 k-mesh) and 30 s (20 atoms, 3×3×3 k-mesh) on 4 vCPUs (AMD EPYC).", "r²SCAN+U relaxation (20 atoms, 5×5×5 k-mesh, spin-polarised, 6 steps): 14 s on 16 vCPUs (AMD EPYC).", "r²SCAN+U single point with band energies, 2 runs (40 atoms, 108 k-points, spin-polarised): 25 s (bands at 18 k-points) and 30 s (bands at 32 k-points) on 16 vCPUs (AMD EPYC).", "Together these used 47 vCPU-minutes."]}}